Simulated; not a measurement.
{"conductor": "Ir (fcc)", "grain_boundary": "asymmetric 52.2° boundary (3 -4 0)/(2 -11 10) (Σ75)", "guest": "O", "series": ["O at the asymmetric 52.2° boundary (3 -4 0)/(2 -11 10) (Σ75) of Ir (fcc)", "5.41 guests per nm² at the asymmetric 52.2° boundary (3 -4 0)/(2 -11 10) (Σ75) of Ir (fcc)"], "method_of_the_energies": "Plane-wave PAW DFT in our DFT code, at 0 K, without vibrations or spin–orbit coupling. The periodic cell has 253 atoms, and two boundaries about 16 Å apart, which an inversion makes alike. r²SCAN relaxed its atoms (to 0.015 eV/Å, on a coarser mesh, and without the program's test for saddles) and its third vector. The energies are single points on a mesh of 18 k-points in the whole zone, in a single layer along the normal, with a Gaussian smearing of 0.15 eV extrapolated to none, and with the search for lower electronic states on. Those in PBEsol and RPBE are on r²SCAN's structures, scaled evenly to each method's own bulk volume. The plane waves fade out smoothly around 570 eV in r²SCAN, 510 eV in PBEsol and 510 eV in RPBE. The segregation energy is the mean cost of moving a guest to the boundary from the perfect crystal, so a negative one favours the boundary. In the perfect crystal the guest has the lowest of 4 forms that r²SCAN relaxed, in holes that a learned potential proposed or in an atom's place. That cell is fixed, and has 144 sites and 70 k-points. Any of the host's atoms that are gained or lost count at the bulk's energy. The clean boundary has the same cutoffs and k-points.", "method_of_the_resistance": "Landauer transmission at zero bias between two semi-infinite perfect crystals, from plane-wave PAW DFT in our DFT code, in r²SCAN, PBEsol, LAK (the meta-GGA of Lebeda, Aschebrock and Kümmel) and PBEsol+SOC (with spin–orbit coupling), all on one structure. The junction's potential comes from a slab of 361 atoms, with about 15 Å or more of each crystal, k-points that span 38 Å or more, a Gaussian smearing of 0.1 eV and no search for lower electronic states. Each crystal's potential comes from a bulk run of its own. The plane waves fade out smoothly around 570 eV in r²SCAN, 510 eV in PBEsol, 570 eV in LAK and 510 eV in PBEsol+SOC. The conductance per area, G, is averaged over the electrons' energies at 300 K, with the atoms at rest, and is summed over 42 inequivalent k-points in r²SCAN, on a fixed mesh of 10×8. With G₁ and G₂ the perfect crystals' ballistic conductances, the specific resistance is 1/G − (1/G₁ + 1/G₂)/2, a formula that takes the arriving electrons' directions to be randomised. 1 fΩ m² is 10⁻¹⁵ Ω m². The junction is one boundary of the periodic cell, cut midway to the next on each side, and not relaxed again. The program's second, refined self-consistent run was left out.", "structure_found_by": "The clean boundary is the lowest that r²SCAN relaxed after a search on learned potentials. Each of its repeats was given 6 guests. 2 independent searches, and one more from their best, made 4,988 trials on the learned NEP89 and PET-MAD-XS, many with annealing, that varied the guests' places and the host's atoms. The learned PET-MAD ranked the best, and another learned potential annealed the lowest again. r²SCAN relaxed 12 candidates, and this is the lowest that ended soundly, as the relaxation's mesh ranked them. No larger repeat was tried, and the search kept the boundary to a layer about 10 Å thick. The host could rebuild, so the added resistance includes any change of the host's own form, and the segregation energy any gain that the clean boundary's search had missed.", "tests": "For three lone O and C atoms at such boundaries in Ru and Cu, finer meshes at the boundary changed the segregation energy by at most 0.025 eV (2.5%). A finer sum over k-points, with 15 Å of each crystal in place of 11, changed the added resistance by at most 3% of itself. Thicker grains weren't tested with a guest. Without one, grains about 1.7 times as thick changed the resistance by 7% in MoSi2, by 4% in Cu and by under 2% in seven other conductors. On 15 ordered grain boundaries in 11 conductors, 25 Å of each crystal in the slab changed the resistance by at most 0.5%. As a second code, SIESTA with TBtrans repeated 21 of our smaller general boundaries and faults in PBEsol, on the same structures and by the same formula. Of those, 9 had guests, and all were drawn at random. Our DFT code's whole resistance differed from SIESTA's by a median 0.9%, and by at most 19%.", "lab_check": "We found no usable measurement of what a known amount of an impurity adds to a boundary's resistance. On elemental metals' clean boundaries this method missed its lab check, as in earlier studies, since real polycrystals resisted up to several times as much. These energies haven't been compared with measurements.", "geometry": {"chosen": "At random, from the boundaries with unlike planes on the two sides that fit a small periodic cell, are turned by over 15° and lie over 10° from a symmetric one, leaving out those near Σ3 to Σ11. It stands for a general boundary, but isn't a draw from a real film's.", "lower grain": {"plane": "(3 -4 0)", "along_x": "[4 3 1]"}, "upper grain": {"plane": "(2 -11 10)", "along_x": "[5 0 -1]"}, "disorientation_deg": 52.2, "that_smallest_equivalent_rotation's_axis_from_the_boundary's_normal_deg": 90, "sigma": 75, "largest_strain_of_either_grain_in_the_plane_percent": 0.0, "r²SCAN_lattice_constants_A": [3.845, 3.845, 3.845]}, "doubts": ["Some of these results are doubtful; see the notes after them."], "guests_per_nm2": 5.41, "segregation_energy_eV": {"r²SCAN": -2.38, "PBEsol": -2.59, "RPBE": -2.3}, "resistance": {"r²SCAN": {"specific_resistance_fOhm_m2": 0.716, "conductance_per_fOhm_m2": 0.8267, "perfect_crystal's_ballistic_conductance_per_fOhm_m2": {"lower grain": 2.04, "upper grain": 2.01}, "percent_of_channels_reflected": {"lower grain": 59.5, "upper grain": 58.9}, "percent_that_must_reflect_for_want_of_a_channel_at_the_same_wavevector_of_this_cell": {"lower grain": 4.0, "upper grain": 3.0}, "change_in_the_resistance_on_every_other_k_point_percent": -0.1}, "PBEsol": {"specific_resistance_fOhm_m2": 0.686, "conductance_per_fOhm_m2": 0.8511, "perfect_crystal's_ballistic_conductance_per_fOhm_m2": {"lower grain": 2.06, "upper grain": 2.03}, "percent_of_channels_reflected": {"lower grain": 58.7, "upper grain": 58.1}, "percent_that_must_reflect_for_want_of_a_channel_at_the_same_wavevector_of_this_cell": {"lower grain": 4.0, "upper grain": 3.0}, "change_in_the_resistance_on_every_other_k_point_percent": 0.0}, "LAK": {"specific_resistance_fOhm_m2": 0.762, "conductance_per_fOhm_m2": 0.7909, "perfect_crystal's_ballistic_conductance_per_fOhm_m2": {"lower grain": 2.01, "upper grain": 1.97}, "percent_of_channels_reflected": {"lower grain": 60.6, "upper grain": 59.9}, "percent_that_must_reflect_for_want_of_a_channel_at_the_same_wavevector_of_this_cell": {"lower grain": 4.0, "upper grain": 3.0}, "change_in_the_resistance_on_every_other_k_point_percent": -0.4}, "PBEsol+SOC": {"specific_resistance_fOhm_m2": 0.731, "conductance_per_fOhm_m2": 0.8012, "perfect_crystal's_ballistic_conductance_per_fOhm_m2": {"lower grain": 1.95, "upper grain": 1.92}, "percent_of_channels_reflected": {"lower grain": 58.8, "upper grain": 58.3}, "percent_that_must_reflect_for_want_of_a_channel_at_the_same_wavevector_of_this_cell": {"lower grain": 4.0, "upper grain": 3.0}, "change_in_the_resistance_on_every_other_k_point_percent": 0.0}}, "its_range_across_methods_as_percent_of_their_mean": 10.5, "resistivity_that_one_such_boundary_across_a_line_every_10_nm_would_add_uOhm_cm": {"r²SCAN": 7.16, "PBEsol": 6.86, "LAK": 7.62, "PBEsol+SOC": 7.31}, "the_clean_boundary": {"r²SCAN_energy_J_m2": 1.83, "specific_resistance_fOhm_m2": {"r²SCAN": 0.587, "PBEsol": 0.573, "LAK": 0.616, "PBEsol+SOC": 0.612}}, "added_resistance": {"fOhm_m2": {"r²SCAN": 0.129, "PBEsol": 0.113, "LAK": 0.146, "PBEsol+SOC": 0.119}, "as_percent_of_the_clean": {"r²SCAN": 22.0, "PBEsol": 19.8, "LAK": 23.7, "PBEsol+SOC": 19.5}, "agreement": "Every method has the resistance rise.", "fOhm_m2_on_every_other_k_point": {"r²SCAN": 0.128, "PBEsol": 0.112, "LAK": 0.142, "PBEsol+SOC": 0.121}}, "the_boundary": {"about": "In r²SCAN, against the perfect crystal with as many atoms. An atom is disturbed if its dozen or so nearest neighbours lie, as a root mean square, over 0.27 Å from their places on either side. Those counts, the distances and the holes are of the host's atoms alone. A guest's neighbours reach to 1.25 times its shortest bond to another element, allowing for the atoms' sizes.", "guests": [{"height_over_the_boundary's_plane_A": 0.3, "neighbours_A": [["Ir", 1.99], ["Ir", 2.03], ["Ir", 2.05]], "Voronoi_volume_A3": 13.4, "Bader_charge_e": -0.83}, {"height_over_the_boundary's_plane_A": 0.7, "neighbours_A": [["Ir", 1.99], ["Ir", 2.0], ["Ir", 2.02]], "Voronoi_volume_A3": 13.1, "Bader_charge_e": -0.82}, {"height_over_the_boundary's_plane_A": 0.3, "neighbours_A": [["Ir", 1.87], ["Ir", 1.89]], "Voronoi_volume_A3": 13.3, "Bader_charge_e": -0.77}, {"height_over_the_boundary's_plane_A": 0.4, "neighbours_A": [["Ir", 2.03], ["Ir", 2.12], ["Ir", 2.15]], "Voronoi_volume_A3": 14.2, "Bader_charge_e": -0.86}, {"height_over_the_boundary's_plane_A": 0.2, "neighbours_A": [["Ir", 1.96], ["Ir", 1.98], ["Ir", 2.03]], "Voronoi_volume_A3": 13.5, "Bader_charge_e": -0.9}, {"height_over_the_boundary's_plane_A": 0.8, "neighbours_A": [["Ir", 1.88], ["Ir", 1.91]], "Voronoi_volume_A3": 13.5, "Bader_charge_e": -0.76}], "the_guest_in_the_bulk": {"sort": "in an atom's place", "neighbours_A": [["Ir", 1.98], ["Ir", 1.98], ["Ir", 1.98]], "Voronoi_volume_A3": 13.6, "Bader_charge_e": -0.85}, "host's_atoms_gained_by_each_repeat": 1, "with_the_guests": {"repeat's_area_A2": 110.9, "excess_volume_A3_per_A2": 0.86, "disturbed_atoms_per_nm2": 35.2, "thickness_of_their_layer_A": 6.9, "change_in_pairs_within_3.28_A_per_nm2": {"Ir–Ir": -36.1}, "shortest_distances_A": {"Ir–Ir": {"here": 2.44, "in_the_bulk": 2.72}}, "roomiest_hole's_distance_to_its_atoms_A": {"here": 2.84, "in_the_bulk": 1.92}}, "clean": {"repeat's_area_A2": 110.9, "excess_volume_A3_per_A2": 0.33, "disturbed_atoms_per_nm2": 36.1, "thickness_of_their_layer_A": 7.7, "change_in_pairs_within_3.28_A_per_nm2": {"Ir–Ir": -25.3}, "shortest_distances_A": {"Ir–Ir": {"here": 2.49, "in_the_bulk": 2.72}}, "roomiest_hole's_distance_to_its_atoms_A": {"here": 2.28, "in_the_bulk": 1.92}}}, "structure": {"repeat_in_the_plane_A": [[9.8028, 0.0, 0.0], [2.2622, 11.3109, 0.0]], "lower_crystal": {"fills_the_heights_below_A": 0.0, "vectors_A": [[0.7541, 3.7703, 0.0], [-9.0487, 3.7703, 0.0], [-2.6392, 0.5278, 0.3845]], "atoms_A": [["Ir", 2.828, 7.277, -0.192]]}, "atoms_between_A": [["Ir", 9.235, 4.039, 0.194], ["Ir", 8.489, 0.263, 0.202], ["Ir", 9.991, 7.805, 0.211], ["Ir", 6.591, 4.557, 0.556], ["Ir", 5.845, 0.794, 0.557], ["Ir", 7.358, 8.334, 0.562], ["Ir", 3.197, 1.314, 0.932], ["Ir", 4.71, 8.851, 0.958], ["Ir", 3.965, 5.099, 0.974], ["Ir", 0.563, 1.852, 1.317], ["Ir", 1.325, 5.626, 1.336], ["Ir", 2.074, 9.378, 1.358], ["Ir", 8.482, 6.15, 1.708], ["Ir", 7.727, 2.368, 1.729], ["Ir", 9.237, 9.92, 1.737], ["Ir", 5.083, 2.9, 2.103], ["Ir", 6.604, 10.447, 2.111], ["Ir", 5.85, 6.681, 2.118], ["Ir", 2.437, 3.439, 2.474], ["Ir", 3.948, 10.957, 2.483], ["Ir", 3.195, 7.211, 2.501], ["Ir", 9.611, 3.971, 2.876], ["Ir", 8.862, 0.18, 2.885], ["Ir", 10.35, 7.739, 2.932], ["Ir", 6.945, 4.503, 3.219], ["Ir", 7.74, 8.271, 3.286], ["Ir", 6.224, 0.703, 3.306], ["Ir", 3.572, 1.229, 3.625], ["Ir", 5.09, 8.8, 3.64], ["Ir", 4.33, 5.019, 3.711], ["Ir", 0.943, 1.795, 3.988], ["Ir", 1.719, 5.545, 4.05], ["Ir", 2.414, 9.287, 4.09], ["Ir", 8.881, 6.062, 4.413], ["Ir", 8.082, 2.251, 4.423], ["Ir", 9.62, 9.845, 4.486], ["Ir", 6.231, 6.655, 4.781], ["Ir", 5.451, 2.813, 4.781], ["Ir", 6.967, 10.366, 4.827], ["Ir", 2.821, 3.342, 5.098], ["Ir", 3.635, 7.131, 5.153], ["Ir", 4.315, 10.878, 5.177], ["Ir", 9.278, 0.119, 5.518], ["Ir", 9.994, 3.869, 5.576], ["Ir", 10.767, 7.571, 5.665], ["Ir", 7.392, 4.314, 5.764], ["Ir", 6.558, 0.666, 5.969], ["Ir", 8.09, 8.188, 5.971], ["Ir", 3.884, 1.113, 6.265], ["Ir", 5.456, 8.742, 6.33], ["Ir", 4.949, 5.123, 6.435], ["Ir", 1.343, 1.67, 6.602], ["Ir", 2.902, 9.306, 6.777], ["Ir", 8.934, 5.915, 7.027], ["Ir", 8.514, 2.293, 7.128], ["Ir", 2.685, 6.585, 7.481], ["Ir", 2.875, 3.978, 7.575], ["O", 4.286, 2.516, 7.608], ["O", 8.796, 8.96, 7.713], ["O", 6.268, 0.2, 7.751], ["O", 5.945, 11.208, 7.882], ["Ir", 6.498, 7.022, 7.922], ["O", 11.225, 9.461, 8.137], ["Ir", 6.883, 4.398, 8.22], ["O", 8.479, 0.734, 8.226], ["Ir", 10.283, 7.714, 8.378], ["Ir", 10.67, 5.041, 8.676], ["Ir", 4.042, 10.989, 8.779], ["Ir", 4.313, 8.305, 8.841], ["Ir", 1.209, 2.409, 8.922], ["Ir", 4.615, 5.504, 9.063], ["Ir", 5.238, 0.155, 9.336], ["Ir", 5.063, 2.842, 9.38], ["Ir", 7.916, 8.784, 9.488], ["Ir", 8.394, 6.108, 9.641], ["Ir", 8.752, 3.417, 9.762], ["Ir", 9.197, 0.778, 9.964], ["Ir", 2.085, 9.46, 10.01], ["Ir", 2.381, 6.702, 10.122], ["Ir", 2.754, 3.975, 10.34], ["Ir", 3.103, 1.303, 10.462], ["Ir", 5.743, 9.901, 10.531], ["Ir", 6.106, 7.212, 10.622], ["Ir", 6.512, 4.512, 10.822], ["Ir", 6.883, 1.81, 10.901], ["Ir", 9.489, 10.474, 10.998], ["Ir", 9.889, 7.802, 11.148], ["Ir", 10.294, 5.091, 11.305], ["Ir", 0.848, 2.387, 11.506], ["Ir", 3.492, 11.022, 11.572], ["Ir", 3.858, 8.328, 11.652], ["Ir", 4.242, 5.654, 11.815], ["Ir", 4.642, 2.952, 11.979], ["Ir", 5.005, 0.259, 12.047], ["Ir", 7.629, 8.885, 12.148], ["Ir", 8.02, 6.206, 12.341], ["Ir", 8.382, 3.5, 12.462], ["Ir", 8.761, 0.816, 12.59], ["Ir", 11.399, 9.443, 12.668], ["Ir", 1.957, 6.754, 12.818], ["Ir", 2.361, 4.061, 12.996], ["Ir", 2.755, 1.369, 13.129], ["Ir", 5.39, 9.984, 13.229], ["Ir", 5.753, 7.31, 13.342], ["Ir", 6.131, 4.63, 13.506], ["Ir", 6.512, 1.916, 13.626], ["Ir", 9.146, 10.534, 13.733], ["Ir", 9.53, 7.866, 13.861], ["Ir", 9.898, 5.17, 13.988], ["Ir", 10.266, 2.476, 14.152], ["Ir", 3.121, 11.091, 14.244], ["Ir", 3.49, 8.404, 14.355], ["Ir", 3.866, 5.727, 14.509], ["Ir", 4.254, 3.04, 14.652], ["Ir", 4.63, 0.339, 14.771], ["Ir", 7.265, 8.954, 14.896], ["Ir", 7.647, 6.278, 15.022], ["Ir", 8.022, 3.588, 15.148], ["Ir", 8.403, 0.886, 15.281], ["Ir", 11.043, 9.511, 15.401], ["Ir", 1.61, 6.828, 15.541], ["Ir", 1.977, 4.142, 15.664], ["Ir", 2.366, 1.445, 15.774], ["Ir", 5.007, 10.062, 15.898], ["Ir", 5.378, 7.376, 16.047], ["Ir", 5.758, 4.693, 16.198], ["Ir", 6.135, 1.998, 16.302]], "upper_crystal": {"fills_the_heights_above_A": 16.366, "vectors_A": [[9.8028, 0.0, 0.0], [2.2622, 11.3109, 0.0], [0.377, -2.6895, 0.1282]], "atoms_A": [["Ir", 6.135, 1.998, 16.302]]}}, "notes_on_the_results": {"doubts": ["The host has changed its form, which the added resistance includes. With the guests taken out again, r²SCAN relaxes it to 3.95 eV a repeat above the clean form, where it has 0.662 fΩ m² against the clean form's 0.587.", "Fewer than two of the independent searches ended on a form that r²SCAN puts within 0.03 J/m² of this one, so a lower one may well exist."]}, "run_times": ["search for the boundary's low forms, on the learned potentials NEP89, PET-MAD-XS and PET-MAD, 3 runs: 3,903 to 3,946 s each on 32 vCPUs (AMD EPYC, Intel Xeon).", "anneals by molecular dynamics, and relaxations with a learned potential, and not DFT (253 atoms): 683 s on one shared H100.", "r²SCAN relaxation of a form of the boundary, in our DFT code, 12 runs (251 to 255 atoms): 19 to 27 s each on one H200.", "r²SCAN relaxation of the clean boundary, in our DFT code (239 atoms): 13 s on one H200.", "relaxations of the guest in the perfect crystal's holes, on the learned potential PET-MAD (145 atoms): 149 s on 32 vCPUs (AMD EPYC).", "r²SCAN relaxation of the guest in the perfect crystal, in our DFT code, 4 runs (144 to 145 atoms): 18 to 30 s each on one H200.", "r²SCAN single point of the perfect supercell, in our DFT code, 2 runs (144 atoms): 12 to 70 s each on one H200.", "r²SCAN single point of the guest in the perfect crystal, in our DFT code (144 atoms): 111 s on one H200.", "PBEsol relaxation of the bulk, in our DFT code (1 atoms): 6 s on 16 vCPUs (AMD EPYC).", "PBEsol single point of the guest in the perfect crystal, in our DFT code (144 atoms): 69 s on one H200.", "PBEsol single point of the perfect supercell, in our DFT code (144 atoms): 47 s on one H200.", "RPBE relaxation of the bulk, in our DFT code (1 atoms): 9 s on 16 vCPUs (AMD EPYC).", "RPBE single point of the guest in the perfect crystal, in our DFT code (144 atoms): 69 s on one H200.", "RPBE single point of the perfect supercell, in our DFT code (144 atoms): 40 s on one H200.", "r²SCAN single point of the bicrystal with its guests, in our DFT code (253 atoms): 105 s on one H200.", "r²SCAN single points of the grains' perfect crystals, in our DFT code (1 atoms): 13 s on one H200.", "PBEsol single point of the bicrystal with its guests, in our DFT code (253 atoms): 54 s on one H200.", "PBEsol single points of the grains' perfect crystals, in our DFT code (1 atoms): 9 s on one H200.", "RPBE single point of the bicrystal with its guests, in our DFT code (253 atoms): 53 s on one H200.", "RPBE single points of the grains' perfect crystals, in our DFT code (1 atoms): 13 s on one H200.", "r²SCAN single point of the bicrystal, in our DFT code (239 atoms): 85 s on one H200.", "PBEsol single point of the bicrystal, in our DFT code (239 atoms): 45 s on one H200.", "RPBE single point of the bicrystal, in our DFT code (239 atoms): 49 s on one H200.", "r²SCAN transmission in our DFT code, 3 runs (354 to 361 atoms): 345 to 353 s each on one H200.", "PBEsol transmission in our DFT code, 2 runs (354 to 361 atoms): 281 to 316 s each on one H200.", "LAK transmission in our DFT code, 2 runs (354 to 361 atoms): 348 to 358 s each on one H200.", "transmission in our DFT code, with no result as it ran out of memory, 2 runs: 138 to 146 s each on one H200.", "PBEsol+SOC transmission in our DFT code, in which at least one calculation stopped for want of memory, 2 runs: 6 to 9 s each on 32 vCPUs (AMD EPYC, Intel Xeon).", "PBEsol+SOC transmission in our DFT code, 2 runs (354 to 361 atoms): 4,566 to 4,900 s each on one H100.", "r²SCAN relaxation of the boundary with its guests taken out again, in our DFT code (241 atoms): 34 s on one H200."]}